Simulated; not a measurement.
{"material": "amorphous As₃₀Ge₃₀Te₂₈Se₁₂", "nominal_atomic_percent": {"As": 30.0, "Ge": 30.0, "Se": 12.0, "Te": 28.0}, "how_its_cells_were_made": "A learned potential (a NEP) cooled 6 melts of about 100 atoms (starting temperature 1200 K) at 0.7 K/ps, under 0.3 GPa, and another, PET-MAD, annealed them. VASP, in r²SCAN+rVV10 without spin, then relaxed each glass's atoms and volume at 0 K. The melts were cooled under a load, which was chosen to bring six trial glasses near their measured densities. So fast a quench leaves more disorder than a real glass has, and the composition may really crystallise or unmix.", "cells": 6, "density": {"method": "The volume that VASP's r²SCAN+rVV10 gave after the learned potential's quench.", "known_error": "It was about 4% under the measured density in 32 chalcogenide glasses and films.", "g_per_cm3": 5.06}, "thermal_conductivity": {"method": "Calculated by the harmonic theory of Allen and Feldman, in r²SCAN+rVV10 without spin, by our plane-wave PAW DFT code. That relaxed each cell's atoms again at its volume, to 0.003 eV/Å, and found its force constants by perturbation theory, at 300 eV and Γ. They were interpolated to 4×4×4 wavevectors, with the long-ranged forces of the Born charges. Those forces are left out in cells 1 and 2, where the filled and empty levels at that k-point, which may be a defect's, lie within 0.5 eV, and the levels there are smeared by 0.05 eV. A mode's diffusivity sums its couplings to the others by the heat flux, and we gave that sum's delta function a Gaussian's standard deviation of 0.38 to 0.4 meV, which is four spacings of the lower half of the modes. The modes have Bose–Einstein statistics, and the structure is frozen at every temperature. Anharmonicity, the long free paths of sound waves, any electrons' heat and a film's interfaces are left out.", "known_error": "It usually reads low, and it failed its check on changes. For about 35 chalcogenide glasses and films at room temperature, it gave a median of about 0.75 of the measured value, and 0.6 to 1.15 for eight in ten. Most bulk selenides read about 0.7, as did Ge₂Sb₂Te₅, the best-measured film, while one laboratory's films and two Te-rich glasses mostly read high. It followed the changes among bulk Ge–Ga–Se glasses, but among like tellurides it did worse than assuming none. Other temperatures are unchecked, and many such glasses soften or crystallise below 600 K.", "numerical_tests": "In tests on about ten chalcogenide cells, another k-point moved the value at 300 K by up to 4%, and the recommended 500 eV by about 1% at most. Leaving out the Born charges' forces lowered it by 2 to 6%. VASP's force constants, with our own sum, gave 7% more in one cell. Twice the atoms moved GeSe₂'s by −1 ± 3%.", "at_300_k_w_per_m_k": 0.149, "its_standard_error_over_the_cells": 0.004, "by_cell_at_300_k_w_per_m_k": {"1": 0.146, "2": 0.16, "3": 0.156, "4": 0.156, "5": 0.142, "6": 0.137}, "thermal_diffusivity_at_300_k_mm2_per_s": 0.111, "by_temperature_w_per_m_k": {"100 K": 0.136, "150 K": 0.144, "200 K": 0.147, "250 K": 0.149, "300 K": 0.149, "400 K": 0.15, "500 K": 0.151, "600 K": 0.151}}, "minimum_thermal_conductivity": {"method": "Cahill and Pohl's formula, for comparison, with the speeds of sound from Voigt's averages of VASP's r²SCAN+rVV10 elastic constants. For those a learned potential proposed how the ions follow a strain.", "known_error": "It reads high. For about 35 chalcogenides, the value at 300 K was a median 1.3 times the measured one, and 1.1 to 2.1 for eight in ten. Such cells' Young's moduli average about 14% under the measured ones, so the speeds are probably a little low.", "longitudinal_and_transverse_speeds_km_per_s": [2.56, 1.42], "at_300_k_w_per_m_k": 0.31, "at_high_temperature_w_per_m_k": 0.32}, "thermodynamics": {"method": "Our harmonic sums over the same r²SCAN+rVV10 modes of our DFT code, at constant volume.", "known_error": "They weren't checked against measurements. They leave out anharmonicity, expansion, the glass transition and the configurational entropy.", "heat_capacity_j_per_g_k": {"100 K": 0.199, "150 K": 0.235, "200 K": 0.252, "250 K": 0.261, "300 K": 0.266, "400 K": 0.272, "500 K": 0.274, "600 K": 0.276}, "vibrational_entropy_at_300_k_j_per_k_and_mole_of_atoms": 41.5, "zero_point_energy_mev_per_atom": 25.4}, "vibrations": {"method": "Our sums over the same harmonic r²SCAN+rVV10 modes and Allen–Feldman diffusivities of our DFT code, with the cells pooled. A participation ratio is 1 where all atoms share a mode's energy equally.", "known_error": "They weren't checked against measurements. In four cells of various glasses, VASP's wavenumbers agreed within about 5 cm⁻¹ (root mean square). So small a cell describes the lowest band poorly, and overstates a localised mode's participation ratio.", "columns": ["per cent of the modes", "their mean diffusivity in mm²/s", "per cent of the conductivity at 300 K", "their mean participation ratio at Γ", "per cent of the infrared intensity at Γ, by the Born charges of cells 3, 4, 5 and 6"], "by_wavenumber_per_cm": {"0 to 20": [1.6, 0.609, 9.2, 0.32, 0.3], "20 to 40": [7.9, 0.306, 22.9, 0.39, 2.7], "40 to 60": [11.8, 0.219, 24.3, 0.4, 4.1], "60 to 80": [11.8, 0.161, 17.7, 0.44, 4.8], "80 to 100": [10.3, 0.116, 11.1, 0.42, 4.9], "100 to 120": [6.8, 0.072, 4.5, 0.33, 5.0], "120 to 140": [4.7, 0.044, 1.9, 0.21, 6.8], "140 to 160": [4.7, 0.028, 1.2, 0.15, 6.7], "160 to 180": [4.9, 0.023, 1.0, 0.14, 7.7], "180 to 200": [6.2, 0.021, 1.2, 0.14, 9.1], "200 to 220": [8.0, 0.023, 1.6, 0.15, 11.7], "220 to 240": [8.7, 0.023, 1.7, 0.16, 15.0], "240 to 260": [7.1, 0.02, 1.2, 0.12, 12.4], "260 to 280": [4.1, 0.01, 0.3, 0.07, 7.0], "280 to 300": [1.5, 0.005, 0.1, 0.04, 1.7]}}, "dielectric_response": {"method": "Perturbation theory in r²SCAN+rVV10 by our DFT code, on one shifted k-point, with the ions' part from the harmonic modes at Γ. One soft mode can dominate that part in a cell, so these are medians over cells 3, 4, 5 and 6.", "known_error": "These weren't checked against measurements, and defect levels in a quenched cell's gap can inflate them. In 99 chalcogenide cells the electronic constant was a median 6% above that of a method in VASP, and the static one 9%. In cells 3, 4, 5 and 6, the program warned that the k-points may be too few for this response.", "electronic_dielectric_constant": 14.2, "static_dielectric_constant": 19.9, "mean_born_charges_e": {"As": -0.05, "Ge": 1.9, "Se": -1.8, "Te": -1.17}}, "run_times": ["r²SCAN+rVV10 relaxation, perturbation theory and Allen–Feldman sums in our DFT code, 2 runs (100 atoms): 934 to 1,004 s each on 16 vCPUs (AMD EPYC).", "r²SCAN+rVV10 relaxation, perturbation theory with a field and Allen–Feldman sums in our DFT code, 4 runs (100 atoms): 1,014 to 1,384 s each on 16 vCPUs (AMD EPYC)."]}